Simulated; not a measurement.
{"formula": "RbFeCl3", "space_group": "C2/c", "property": "a calculation that gave no result", "of": {"calculation": "the electrons' response", "settings": {"functional": "hse06"}}, "method": {"name": "the electrons' response in HSE06, for the crystal as relaxed in r²SCAN+U (U = 2.5 eV on Fe)", "program": "dft"}, "notes": ["The remaining notes are on the crystal's structure and ground state.", "In our tests on five chlorides and bromides, the gap in r²SCAN with a U was up to 1.5 eV too narrow.", "r²SCAN+U can choose the wrong magnetic order, or give one to a crystal that really has none.", "With a U, an order of the d orbitals can distort a crystal far more than it really does."], "structure": {"cell": {"a": 7.06, "b": 12.34, "c": 6.044, "beta": 92.22}, "sites": [["Rb", "4e", 0, 0.3307, 0.25], ["Fe", "4a", 0, 0, 0], ["Cl", "4e", 0, 0.838, 0.25], ["Cl", "8f", 0.2425, 0.0796, 0.2731]], "relaxed_in": "r²SCAN+U (U = 2.5 eV on Fe)", "starting_structure": "a calculated one from the Materials Cloud three-dimensional crystals database, as copied in the data set Massive Atomic Diversity"}, "ground_state": {"method": "r²SCAN+U", "program": "dft", "energy_above_hull_meV_per_atom": 0, "magnetic_order": "antiferromagnetic"}, "notes_on_the_results": {"notes": ["The hybrid's run starts from a semilocal one with whole bands filled, and that did not reach self-consistency, as can happen where it has no gap.", "The remaining notes are on the crystal's structure and ground state.", "The crystal's relaxation began in space group P6_3/mmc with 10 atoms in the primitive cell, and didn't keep that symmetry."]}, "run_times": {"this_calculation": ["HSE06 single point (20 atoms, 6 k-points, spin-polarised): 43 min on 16 vCPUs (AMD EPYC).", "HSE06 DFPT permittivity and Born charges with their ground state, with its SCF unconverged, 2 runs (20 atoms, 6 k-points, spin-polarised): 23 to 62 s each on 32 vCPUs (AMD EPYC).", "Together these used 12 vCPU-hours."]}}